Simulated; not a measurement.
{"formula": "TaNb5Ru6", "space_group": "Cmmm", "property": "orbital make-up of the electronic states", "method": {"name": "r²SCAN, with Löwdin's projections of the states", "program": "our DFT code", "known_error": "In our tests on 61 crystals, our DFT code and VASP agreed within 0.05 eV on a centre and 1 point on a share nine times in ten, but another choice of orbitals often changes a share by 10 to 60% of itself, and typically moves a centre by 0.1 eV, or by 0.3 for an early metal's d and 0.7 for a metal's p."}, "notes": ["Our DFT code projects the states on free atoms' orbitals, made orthogonal by Löwdin's method, and our own script averages over energy, so counts and shares are approximate.", "A shell's centre is the mean energy of the middle 80% of its filled states, over all its element's atoms, and its marks are the means around their 10% and 90% points. Its count includes its share of the bonds, so a formally empty shell has one too.", "Energies are from the Fermi level, and states are counted down to −12 eV, or −17 for Ta 5d and Nb 4d. A shell may have gaps between its marks, so its centre is a mean and needn't be a level. Weight in a distant band can pull a mark far out, and the centre too.", "Densities of states are of both spins, and are converged to about 5%, except beside narrow peaks and in dips. Those at the Fermi level are averaged over about 0.1 eV, so beside a steep edge they take in its tail.", "The rest of the states lies in shells that aren't named, such as most elements' outer s, or in no orbital, as between the atoms. Most metals' empty p shells aren't projected on, so their neighbours' counts and shares take in part of that weight.", "These states are calculated without spin–orbit coupling, which would split Ta 5d."], "caution": "The crystal's structure or ground state is in some doubt; see the notes after the results.", "structure": {"cell": {"a": 4.313, "b": 12.941, "c": 6.816}, "sites": [["Ta", "2a", 0, 0, 0], ["Nb", "2d", 0, 0, 0.5], ["Nb", "4i", 0, 0.3332, 0], ["Nb", "4j", 0, 0.3335, 0.5], ["Ru", "4l", 0, 0.5, 0.2305], ["Ru", "8n", 0, 0.1663, 0.232]], "relaxed_in": "r²SCAN", "starting_structure": "a calculated one from the Alexandria database"}, "values": {"filled_shells": {"Ta 5d": {"electrons_per_atom": 3.7, "centre_eV": -3.7, "lower_mark_eV": -5.3, "upper_mark_eV": -1.3}, "Nb 4d": {"electrons_per_atom": 4.1, "centre_eV": -3.01, "lower_mark_eV": -5.1, "upper_mark_eV": -0.5}, "Ru 4d": {"electrons_per_atom": 7.3, "centre_eV": -3.16, "lower_mark_eV": -4.9, "upper_mark_eV": -1.2}}, "states_at_the_fermi_level_per_eV_per_atom": 0.88, "mean_states_per_eV_per_atom_in_ranges_from_the_fermi_level": {"−1.5 to 0 eV": 0.62, "−0.3 to 0 eV": 1.0, "0 to 0.3 eV": 0.75, "0 to 1.5 eV": 1.17}, "shares_at_the_fermi_level_percent": {"Nb 4d": 45, "Ru 4d": 41, "Ta 5d": 4, "the rest": 9}, "states_at_the_fermi_level_per_eV_per_atom_of_its_element": {"Ta 5d": 0.46, "Nb 4d": 0.95, "Ru 4d": 0.72}}, "ground_state": {"method": "r²SCAN", "program": "our DFT code", "energy_above_hull_meV_per_atom": 68, "magnetic_order": "none"}, "notes_on_the_results": {"notes": ["Within 1.5 eV of the Fermi level the density of states, per eV and atom and averaged over about 0.1 eV, is highest (1.57) at +1.05 eV. Within 1.5 eV of the Fermi level it is lowest (0.34) at −0.80 eV.", "The remaining notes are on the crystal's structure and ground state.", "Started from a learned potential's guess instead, DFT relaxes the crystal into another form, with space group Cmmm and 15.83 Å³ per atom, which is 4 meV per atom lower.", "The crystal lies 68 meV per atom above another structure of this formula, one built by analogy with a form of Nb₅Ru₆Ge, in space group Immm."]}, "run_times": {"this_property": ["Our DFT code, r²SCAN single point with density of states (12 atoms, 405 k-points, 2,560-point k-mesh for the density of states): 1.7 min on 16 vCPUs (Intel Xeon)."]}}